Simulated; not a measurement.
{"formula": "BaPb2MnCl8", "space_group": "P2/m", "property": "magnetic ground state among collinear orders", "method": {"name": "r²SCAN+U+rVV10 (U = 1.7 eV on Mn)", "program": "dft", "known_error": "On oxides and halides with a U in our tests, it told rightly whether a magnet has a net moment or is an antiferromagnet in 158 of 184, missed measured ordered moments by 0.3 μB on average, and gave an order to 10 of 11 that really have none. Its competing phases and elements may have used any of our builds. Put on one zero, their energies agreed within 0.13 meV per atom in nine of ten, but about one magnetic run in fifty ended in another state."}, "notes": ["The moments are spins alone, and a site's is that within a sphere whose radius is about 0.4 of its atom's shortest bond.", "The values with spin–orbit coupling rest on a further run, with no atom moved and the spins started along c. All the others leave it out.", "In our tests on five chlorides and bromides, the gap in r²SCAN with a U was up to 1.5 eV too narrow.", "With spin–orbit coupling a gap in r²SCAN+U+rVV10 is usually too narrow, so it needn't be nearer the real one than the gap without."], "caution": "Some of these results are doubtful; see the notes after them.", "structure": {"cell": {"a": 6.474, "b": 8.69, "c": 6.394, "beta": 90.32}, "sites": [["Ba", "1a", 0, 0, 0], ["Pb", "2l", 0.5, 0.2682, 0.5], ["Mn", "1b", 0, 0.5, 0], ["Cl", "2m", 0.2555, 0, 0.6069], ["Cl", "2n", 0.2249, 0.5, 0.6666], ["Cl", "4o", 0.2376, 0.2884, 0.1352]], "relaxed_in": "r²SCAN+U+rVV10 (U = 1.7 eV on Mn)", "starting_structure": "a calculated one from the Alexandria database"}, "values": {"magnetic_order": "antiferromagnetic", "kind_of_order_is_decided_in_this_method": true, "net_moment_μB_per_formula_unit": 0.0, "site_moments_μB": {"Mn": [4.51, -4.51]}, "with_spin_orbit": {"sizes_of_spin_moments_μB": {"Mn": 4.5}}, "without_it_on_the_same_k_points": {"sizes_of_spin_moments_μB": {"Mn": 4.51}}, "list_of_orders": [{"order": "the ground state's order (spins opposed in none of the Mn–Mn pairs at 6.39 Å, all at 6.47 Å and all at 8.69 Å)", "energy_meV_per_magnetic_atom": -0.8}, {"order": "spins opposed in none of the Mn–Mn pairs at 6.39 Å, all at 6.47 Å and none at 8.69 Å", "energy_meV_per_magnetic_atom": -0.8}, {"order": "spins opposed in all of the Mn–Mn pairs at 6.39 Å, none at 6.47 Å and all at 8.69 Å", "energy_meV_per_magnetic_atom": -0.7}, {"order": "spins opposed in all of the Mn–Mn pairs at 6.39 Å, none at 6.47 Å and none at 8.69 Å", "energy_meV_per_magnetic_atom": -0.7}, {"order": "parallel spins", "energy_meV_per_magnetic_atom": 0}]}, "ground_state": {"method": "r²SCAN+U+rVV10", "program": "dft", "energy_above_hull_meV_per_atom": 92}, "notes_on_the_results": {"notes": ["By their coarse meshes of k-points, the list's energies can be several meV off.", "The lowest orders that were compared lie within 1 meV per magnetic atom of each other, so in this method the crystal would order only below about 10 K, if at all, unless other pairs of spins couple more strongly.", "Spins are parallel out to 6.39 Å, and opposed in all of the Mn–Mn pairs at 6.47 Å and in all at 8.69 Å. The spins form alternating (110) layers, 5.2 Å apart. With its spins parallel, the net moment is 5.00 μB per formula unit, which counts the spin outside the spheres too.", "This is the lowest state found from eight collinear starts. The list's distances and energies, per Mn, are from rougher runs with fewer k-points, on the structure relaxed from parallel spins. With the full k-points, and relaxed only where that promised a gain, this state lies 0.8 meV per Mn below parallel spins. Relaxing this order promised next to no gain, so its structure is the one to which the parallel start relaxed. The list leaves out further states, from −0.4 up."]}}